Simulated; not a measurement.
{"material": "amorphous Si₀.₉Ga₀.₁O₁.₆₇N₀.₁₉ on 4H-SiC", "family": "amorphous insulators on GaN and silicon carbide", "design": {"channel": "4H-SiC", "host": "Si", "guest": "Ga", "share": 0.1, "nitrogen": 0.1}, "what": "one periodic stack of amorphous Si₀.₉Ga₀.₁O₁.₆₇N₀.₁₉ and 4H-SiC(0001), with two interfaces", "formula": "Ga4C120H24N8O76Si155", "method": "Quenched from the melt with the learned potential PET-MAD, and partly relaxed in r²SCAN with the channel's inner planes held. The barriers use this stack's line-up, HSE06 edges for the channel, and dielectric-dependent PBE0 edges for the vibrating glass. The channel is two mirrored halves, whose backs are capped with hydrogen and face each other across a gap.", "check_against_measurements": {"summary": "Barriers for holes were compared with 18 photoemission values from three groups, mostly of simple oxides on GaN. A change of insulator within one group's values was 0.63 eV off, against 1.03 eV for predicting no change, but among the metal oxides alone it was hardly better than predicting no change. Barriers for electrons failed the same check (1.6 eV off, no better than no change), and oxynitrides, the interface's own dipole and the other properties are unchecked.", "properties": {"barrier for holes": {"bar": "missed, with an error in a change of 0.63 eV, where 0.5 was allowed and predicting no change gives 1.03", "least_change_taken_as_resolved": "0.65 eV"}}, "failed": {"barrier for electrons": "an error in a change of 1.63 eV, against a bar of 0.50 and 1.60 for predicting no change"}}, "known_limit": "Against 12 measured cases on GaN and SiC, ten of this method's conduction edges were within about 0.8 eV, as often high as low. MgO's was about 3 eV too low, and that of an oxide of Al and Ti 1.5 eV too high. So a change in the barrier for electrons between insulators was no better than predicting none.", "caveats": ["By our own rule, a cell is partly crystallised if its cations' strongest Bragg peak is over half a perfect crystal's. Glassy ones have 0.15 to 0.4 of it, and some lie between.", "The hybrid's gaps of these glasses can miss those of real films by about 2 eV either way. Silica's is 9.9 eV against a measured 8.9 (Afanas'ev and Stesmans, 2000), and MgO's barriers on GaN are 2.3 eV for holes and 0.1 for electrons, against a measured 1.2 and 2.8 (Supardan and colleagues, 2019)."], "against_photoemission": "This very pair wasn't compared. In the check's SiO₂ on 4H-SiC, the insulator's conduction edge over the channel's valence edge is 0.13 eV above one group's measured value, and the barrier for holes is 0.88 eV above one group's measured value. Nitrogen moves the valence edge, and this design may miss by another amount.", "quench_ps": 13.8, "partly_crystallised": false, "strongest_bragg_peak_of_the_cations": 0.331, "barriers_ev": {"electrons": 2.42, "holes": 2.614}, "r2scan_gap_at_one_k_point_ev": 1.151, "largest_force_left_ev_angstrom": 0.124, "structure_from_learned_potential": {"lattice_angstrom": [[9.228, 5.328, 0.0], [-9.228, 5.328, 0.0], [0.0, 0.0, 45.826]], "sites_fractional": [["Si", 0.0037, 0.4984, 0.5988], ["Si", 0.1664, 0.8296, 0.6009], ["Si", 0.9985, 0.0158, 0.5996], ["Si", 0.1716, 0.3358, 0.5959], ["Si", 0.3336, 0.6649, 0.5968], ["Si", 0.3269, 0.1612, 0.5966], ["Si", 0.4967, 0.4913, 0.5976], ["Si", 0.6564, 0.8341, 0.6003], ["Si", 0.4933, 0.0013, 0.5972], ["Si", 0.6632, 0.3334, 0.5973], ["Si", 0.8325, 0.6698, 0.5924], ["Si", 0.8289, 0.1739, 0.5997], ["C", 0.1649, 0.6648, 0.5846], ["C", 0.326, 0.9951, 0.5835], ["C", 0.1651, 0.1668, 0.5826], ["C", 0.3369, 0.5008, 0.583], ["C", 0.4968, 0.8353, 0.5837], ["C", 0.4966, 0.3282, 0.5831], ["C", 0.6633, 0.667, 0.5858], ["C", 0.8255, 0.0011, 0.5865], ["C", 0.6631, 0.1679, 0.5843], ["C", 0.8349, 0.5022, 0.5851], ["C", 0.0001, 0.8398, 0.5881], ["C", 0.9995, 0.3323, 0.5841], ["Si", 0.1667, 0.6665, 0.5434], ["Si", 0.3319, 0.9986, 0.5429], ["Si", 0.1662, 0.1665, 0.5424], ["Si", 0.334, 0.4999, 0.5425], ["Si", 0.4997, 0.8341, 0.543], ["Si", 0.4988, 0.3317, 0.5425], ["Si", 0.6656, 0.667, 0.543], ["Si", 0.8315, 0.0007, 0.5441], ["Si", 0.6659, 0.1665, 0.5431], ["Si", 0.8339, 0.5001, 0.5427], ["Si", 0.0012, 0.8356, 0.5436], ["Si", 0.9998, 0.3329, 0.5431], ["C", 0.1667, 0.5, 0.5294], ["C", 0.3333, 0.8333, 0.5294], ["C", 0.1667, 1.0, 0.5294], ["C", 0.3333, 0.3333, 0.5294], ["C", 0.5, 0.6667, 0.5294], ["C", 0.5, 0.1667, 0.5294], ["C", 0.6667, 0.5, 0.5294], ["C", 0.8333, 0.8333, 0.5294], ["C", 0.6667, 1.0, 0.5294], ["C", 0.8333, 0.3333, 0.5294], ["C", 0.0, 0.6667, 0.5294], ["C", 0.0, 0.1667, 0.5294], ["Si", 0.1667, 0.5, 0.4881], ["Si", 0.3333, 0.8333, 0.4881], ["Si", 0.1667, 1.0, 0.4881], ["Si", 0.3333, 0.3333, 0.4881], ["Si", 0.5, 0.6667, 0.4881], ["Si", 0.5, 0.1667, 0.4881], ["Si", 0.6667, 0.5, 0.4881], ["Si", 0.8333, 0.8333, 0.4881], ["Si", 0.6667, 1.0, 0.4881], ["Si", 0.8333, 0.3333, 0.4881], ["Si", 0.0, 0.6667, 0.4881], ["Si", 0.0, 0.1667, 0.4881], ["C", 0.1667, 0.6667, 0.4744], ["C", 0.3333, 0.0, 0.4744], ["C", 0.1667, 0.1667, 0.4744], ["C", 0.3333, 0.5, 0.4744], ["C", 0.5, 0.8333, 0.4744], ["C", 0.5, 0.3333, 0.4744], ["C", 0.6667, 0.6667, 0.4744], ["C", 0.8333, 0.0, 0.4744], ["C", 0.6667, 0.1667, 0.4744], ["C", 0.8333, 0.5, 0.4744], ["C", 0.0, 0.8333, 0.4744], ["C", 0.0, 0.3333, 0.4744], ["Si", 0.1667, 0.6667, 0.4332], ["Si", 0.3333, 0.0, 0.4332], ["Si", 0.1667, 0.1667, 0.4332], ["Si", 0.3333, 0.5, 0.4332], ["Si", 0.5, 0.8333, 0.4332], ["Si", 0.5, 0.3333, 0.4332], ["Si", 0.6667, 0.6667, 0.4332], ["Si", 0.8333, 0.0, 0.4332], ["Si", 0.6667, 0.1667, 0.4332], ["Si", 0.8333, 0.5, 0.4332], ["Si", 0.0, 0.8333, 0.4332], ["Si", 0.0, 0.3333, 0.4332], ["C", 1.0, 0.5, 0.4196], ["C", 0.1667, 0.8333, 0.4196], ["C", 0.0, 0.0, 0.4196], ["C", 0.1667, 0.3333, 0.4196], ["C", 0.3333, 0.6667, 0.4196], ["C", 0.3333, 0.1667, 0.4196], ["C", 0.5, 0.5, 0.4196], ["C", 0.6667, 0.8333, 0.4196], ["C", 0.5, 1.0, 0.4196], ["C", 0.6667, 0.3333, 0.4196], ["C", 0.8333, 0.6667, 0.4196], ["C", 0.8333, 0.1667, 0.4196], ["Si", 1.0, 0.5, 0.3782], ["Si", 0.1667, 0.8333, 0.3782], ["Si", 0.0, 0.0, 0.3782], ["Si", 0.1667, 0.3333, 0.3782], ["Si", 0.3333, 0.6667, 0.3782], ["Si", 0.3333, 0.1667, 0.3782], ["Si", 0.5, 0.5, 0.3782], ["Si", 0.6667, 0.8333, 0.3782], ["Si", 0.5, 1.0, 0.3782], ["Si", 0.6667, 0.3333, 0.3782], ["Si", 0.8333, 0.6667, 0.3782], ["Si", 0.8333, 0.1667, 0.3782], ["C", 0.1667, 0.6667, 0.3645], ["C", 0.3333, 0.0, 0.3645], ["C", 0.1667, 0.1667, 0.3645], ["C", 0.3333, 0.5, 0.3645], ["C", 0.5, 0.8333, 0.3645], ["C", 0.5, 0.3333, 0.3645], ["C", 0.6667, 0.6667, 0.3645], ["C", 0.8333, 0.0, 0.3645], ["C", 0.6667, 0.1667, 0.3645], ["C", 0.8333, 0.5, 0.3645], ["C", 0.0, 0.8333, 0.3645], ["C", 0.0, 0.3333, 0.3645], ["H", 0.1667, 0.6667, 0.3411], ["H", 0.3333, 0.0, 0.3411], ["H", 0.1667, 0.1667, 0.3411], ["H", 0.3333, 0.5, 0.3411], ["H", 0.5, 0.8333, 0.3411], ["H", 0.5, 0.3333, 0.3411], ["H", 0.6667, 0.6667, 0.3411], ["H", 0.8333, 0.0, 0.3411], ["H", 0.6667, 0.1667, 0.3411], ["H", 0.8333, 0.5, 0.3411], ["H", 0.0, 0.8333, 0.3411], ["H", 0.0, 0.3333, 0.3411], ["Si", 0.003, 0.5037, 0.0051], ["Si", 0.1644, 0.8304, 0.9995], ["Si", 0.0023, 0.004, 0.9962], ["Si", 0.1738, 0.3367, 0.0034], ["Si", 0.3344, 0.6661, 0.0011], ["Si", 0.337, 0.1697, 0.0003], ["Si", 0.5027, 0.499, 0.0022], ["Si", 0.6627, 0.8303, 0.9973], ["Si", 0.4958, 0.9966, 0.9981], ["Si", 0.6651, 0.3331, 0.0005], ["Si", 0.8359, 0.666, 0.0], ["Si", 0.8396, 0.1755, 0.9962], ["C", 0.1693, 0.6699, 0.0154], ["C", 0.3312, 0.9988, 0.0125], ["C", 0.1675, 0.1652, 0.0132], ["C", 0.3384, 0.5023, 0.0156], ["C", 0.5011, 0.8349, 0.0134], ["C", 0.5013, 0.3323, 0.0157], ["C", 0.6704, 0.6686, 0.0131], ["C", 0.8339, 0.003, 0.0098], ["C", 0.6679, 0.1656, 0.0112], ["C", 0.8327, 0.4991, 0.0147], ["C", 0.0004, 0.8366, 0.0125], ["C", 0.002, 0.3345, 0.0146], ["Si", 0.1677, 0.668, 0.0559], ["Si", 0.3329, 0.9995, 0.0544], ["Si", 0.1664, 0.1654, 0.0548], ["Si", 0.3346, 0.5007, 0.0559], ["Si", 0.5007, 0.8341, 0.0545], ["Si", 0.5001, 0.3329, 0.0558], ["Si", 0.6677, 0.6676, 0.0547], ["Si", 0.8333, 0.0007, 0.0532], ["Si", 0.667, 0.1658, 0.0539], ["Si", 0.8324, 0.4998, 0.0557], ["Si", 0.0, 0.8348, 0.0543], ["Si", 0.9994, 0.3325, 0.0556], ["C", 0.1667, 0.5, 0.0686], ["C", 0.3333, 0.8333, 0.0686], ["C", 0.1667, 1.0, 0.0686], ["C", 0.3333, 0.3333, 0.0686], ["C", 0.5, 0.6667, 0.0686], ["C", 0.5, 0.1667, 0.0686], ["C", 0.6667, 0.5, 0.0686], ["C", 0.8333, 0.8333, 0.0686], ["C", 0.6667, 1.0, 0.0686], ["C", 0.8333, 0.3333, 0.0686], ["C", 0.0, 0.6667, 0.0686], ["C", 0.0, 0.1667, 0.0686], ["Si", 0.1667, 0.5, 0.1099], ["Si", 0.3333, 0.8333, 0.1099], ["Si", 0.1667, 1.0, 0.1099], ["Si", 0.3333, 0.3333, 0.1099], ["Si", 0.5, 0.6667, 0.1099], ["Si", 0.5, 0.1667, 0.1099], ["Si", 0.6667, 0.5, 0.1099], ["Si", 0.8333, 0.8333, 0.1099], ["Si", 0.6667, 1.0, 0.1099], ["Si", 0.8333, 0.3333, 0.1099], ["Si", 0.0, 0.6667, 0.1099], ["Si", 0.0, 0.1667, 0.1099], ["C", 0.1667, 0.6667, 0.1236], ["C", 0.3333, 0.0, 0.1236], ["C", 0.1667, 0.1667, 0.1236], ["C", 0.3333, 0.5, 0.1236], ["C", 0.5, 0.8333, 0.1236], ["C", 0.5, 0.3333, 0.1236], ["C", 0.6667, 0.6667, 0.1236], ["C", 0.8333, 0.0, 0.1236], ["C", 0.6667, 0.1667, 0.1236], ["C", 0.8333, 0.5, 0.1236], ["C", 0.0, 0.8333, 0.1236], ["C", 0.0, 0.3333, 0.1236], ["Si", 0.1667, 0.6667, 0.1648], ["Si", 0.3333, 0.0, 0.1648], ["Si", 0.1667, 0.1667, 0.1648], ["Si", 0.3333, 0.5, 0.1648], ["Si", 0.5, 0.8333, 0.1648], ["Si", 0.5, 0.3333, 0.1648], ["Si", 0.6667, 0.6667, 0.1648], ["Si", 0.8333, 0.0, 0.1648], ["Si", 0.6667, 0.1667, 0.1648], ["Si", 0.8333, 0.5, 0.1648], ["Si", 0.0, 0.8333, 0.1648], ["Si", 0.0, 0.3333, 0.1648], ["C", 1.0, 0.5, 0.1784], ["C", 0.1667, 0.8333, 0.1784], ["C", 0.0, 0.0, 0.1784], ["C", 0.1667, 0.3333, 0.1784], ["C", 0.3333, 0.6667, 0.1784], ["C", 0.3333, 0.1667, 0.1784], ["C", 0.5, 0.5, 0.1784], ["C", 0.6667, 0.8333, 0.1784], ["C", 0.5, 1.0, 0.1784], ["C", 0.6667, 0.3333, 0.1784], ["C", 0.8333, 0.6667, 0.1784], ["C", 0.8333, 0.1667, 0.1784], ["Si", 1.0, 0.5, 0.2198], ["Si", 0.1667, 0.8333, 0.2198], ["Si", 0.0, 0.0, 0.2198], ["Si", 0.1667, 0.3333, 0.2198], ["Si", 0.3333, 0.6667, 0.2198], ["Si", 0.3333, 0.1667, 0.2198], ["Si", 0.5, 0.5, 0.2198], ["Si", 0.6667, 0.8333, 0.2198], ["Si", 0.5, 1.0, 0.2198], ["Si", 0.6667, 0.3333, 0.2198], ["Si", 0.8333, 0.6667, 0.2198], ["Si", 0.8333, 0.1667, 0.2198], ["C", 0.1667, 0.6667, 0.2335], ["C", 0.3333, 0.0, 0.2335], ["C", 0.1667, 0.1667, 0.2335], ["C", 0.3333, 0.5, 0.2335], ["C", 0.5, 0.8333, 0.2335], ["C", 0.5, 0.3333, 0.2335], ["C", 0.6667, 0.6667, 0.2335], ["C", 0.8333, 0.0, 0.2335], ["C", 0.6667, 0.1667, 0.2335], ["C", 0.8333, 0.5, 0.2335], ["C", 0.0, 0.8333, 0.2335], ["C", 0.0, 0.3333, 0.2335], ["H", 0.1667, 0.6667, 0.2569], ["H", 0.3333, 0.0, 0.2569], ["H", 0.1667, 0.1667, 0.2569], ["H", 0.3333, 0.5, 0.2569], ["H", 0.5, 0.8333, 0.2569], ["H", 0.5, 0.3333, 0.2569], ["H", 0.6667, 0.6667, 0.2569], ["H", 0.8333, 0.0, 0.2569], ["H", 0.6667, 0.1667, 0.2569], ["H", 0.8333, 0.5, 0.2569], ["H", 0.0, 0.8333, 0.2569], ["H", 0.0, 0.3333, 0.2569], ["O", 0.1155, 0.4228, 0.8217], ["O", 0.4563, 0.9172, 0.798], ["Si", 0.2043, 0.1985, 0.8762], ["Si", 0.6385, 0.5927, 0.79], ["O", 0.0126, 0.0154, 0.9603], ["O", 0.2336, 0.6035, 0.7765], ["O", 0.2413, 0.0737, 0.8665], ["O", 0.5085, 0.3551, 0.9177], ["O", 0.965, 0.893, 0.733], ["Si", 0.0738, 0.2556, 0.8207], ["O", 0.9984, 0.1745, 0.7533], ["O", 0.7349, 0.7253, 0.7673], ["O", 0.0929, 0.1992, 0.852], ["O", 0.8743, 0.5187, 0.7345], ["O", 0.9102, 0.1595, 0.8076], ["Si", 0.4717, 0.462, 0.8982], ["O", 0.0146, 0.5121, 0.9677], ["O", 0.0159, 0.2745, 0.6721], ["Si", 0.3251, 0.9889, 0.875], ["O", 0.4548, 0.8273, 0.9161], ["Si", 0.4832, 0.9794, 0.9274], ["N", 0.4772, 0.6122, 0.679], ["Si", 0.7025, 0.5774, 0.8516], ["O", 0.7197, 0.9756, 0.7657], ["O", 0.645, 0.106, 0.9202], ["O", 0.8227, 0.2085, 0.6345], ["Si", 0.9281, 0.3443, 0.6569], ["O", 0.5044, 0.4813, 0.9668], ["O", 0.2541, 0.9829, 0.7857], ["O", 0.1398, 0.5693, 0.7219], ["O", 0.9683, 0.7153, 0.7749], ["O", 0.4484, 0.0192, 0.8514], ["O", 0.6435, 0.946, 0.8358], ["Si", 0.8793, 0.8825, 0.7016], ["O", 0.6717, 0.352, 0.6327], ["Si", 0.8705, 0.5395, 0.7696], ["O", 0.1998, 0.8116, 0.872], ["Si", 0.3179, 0.1466, 0.6679], ["Si", 0.0125, 0.4727, 0.9012], ["O", 0.3771, 0.0196, 0.9085], ["Si", 0.5036, 0.34, 0.9523], ["O", 0.477, 0.0068, 0.6324], ["Si", 0.5961, 0.5869, 0.6954], ["O", 0.0074, 0.0725, 0.6329], ["O", 0.9477, 0.9572, 0.7872], ["O", 0.7967, 0.9781, 0.7051], ["Ga", 0.6661, 0.8614, 0.7331], ["N", 0.9614, 0.8763, 0.6722], ["Ga", 0.9868, 0.742, 0.8883], ["O", 0.3199, 0.8334, 0.745], ["O", 0.3482, 0.356, 0.8751], ["O", 0.3239, 0.6539, 0.9665], ["Ga", 0.5491, 0.7513, 0.8376], ["O", 0.4802, 0.273, 0.6751], ["O", 0.6421, 0.8096, 0.9624], ["Si", 0.1104, 0.5422, 0.8013], ["Ga", 0.4725, 0.7028, 0.9403], ["Si", 0.3755, 0.9474, 0.7715], ["N", 0.9836, 0.6062, 0.9151], ["Si", 0.9157, 0.8267, 0.7652], ["O", 0.1476, 0.6762, 0.8228], ["Si", 0.9875, 0.548, 0.7077], ["O", 0.372, 0.6943, 0.8524], ["O", 0.6502, 0.4087, 0.8429], ["N", 0.7061, 0.4734, 0.787], ["O", 0.8756, 0.3078, 0.9006], ["O", 0.6465, 0.3368, 0.9649], ["Si", 0.8836, 0.0642, 0.7782], ["Si", 0.9971, 0.0222, 0.9243], ["Si", 0.5538, 0.0227, 0.8251], ["O", 0.3155, 0.1526, 0.6316], ["O", 0.3433, 0.6578, 0.6316], ["Si", 0.4741, 0.726, 0.6564], ["O", 0.646, 0.192, 0.8143], ["Si", 0.9989, 0.6528, 0.9501], ["O", 0.0484, 0.6958, 0.6899], ["O", 0.4381, 0.6786, 0.7378], ["O", 0.1374, 0.1611, 0.909], ["Si", 0.1022, 0.2127, 0.6542], ["O", 0.6893, 0.5327, 0.6758], ["N", 0.2768, 0.9815, 0.68], ["O", 0.4211, 0.551, 0.917], ["O", 0.1724, 0.3496, 0.9681], ["O", 0.2493, 0.4093, 0.7434], ["N", 0.6376, 0.6473, 0.8252], ["O", 0.0029, 0.4824, 0.6341], ["O", 0.36, 0.1946, 0.9648], ["Si", 0.4225, 0.5147, 0.7447], ["O", 0.9533, 0.4681, 0.786], ["Si", 0.1692, 0.255, 0.7604], ["O", 0.2015, 0.1926, 0.6779], ["Si", 0.2727, 0.6644, 0.7435], ["O", 0.1171, 0.447, 0.9232], ["O", 0.474, 0.5229, 0.778], ["Si", 0.3476, 0.9077, 0.6559], ["O", 0.1393, 0.7966, 0.9638], ["O", 0.6191, 0.5762, 0.8812], ["O", 0.6245, 0.8195, 0.6353], ["O", 0.8641, 0.0512, 0.9161], ["O", 0.5083, 0.469, 0.6322], ["Si", 0.3596, 0.1527, 0.7751], ["Si", 0.8135, 0.1685, 0.9233], ["O", 0.7233, 0.7296, 0.7124], ["Si", 0.6158, 0.3276, 0.8115], ["O", 0.4457, 0.2607, 0.802], ["Si", 0.0937, 0.8402, 0.6706], ["O", 0.184, 0.2569, 0.7959], ["O", 0.4228, 0.8305, 0.6734], ["O", 0.8574, 0.6496, 0.9646], ["O", 0.274, 0.1919, 0.7513], ["O", 0.472, 0.988, 0.963], ["O", 0.9794, 0.8772, 0.9101], ["O", 0.8747, 0.6727, 0.8565], ["N", 0.882, 0.2296, 0.9587], ["O", 0.0975, 0.534, 0.8713], ["Si", 0.2155, 0.6792, 0.8547], ["O", 0.1948, 0.3422, 0.6308], ["Si", 0.0526, 0.3798, 0.9542], ["Si", 0.5854, 0.4051, 0.654], ["O", 0.8941, 0.4121, 0.6855], ["O", 0.4736, 0.113, 0.7585], ["O", 0.5191, 0.4785, 0.7237], ["N", 0.1764, 0.82, 0.6378]]}, "structure_after_r2scan": {"lattice_angstrom": [[9.228, 5.328, 0.0], [-9.228, 5.328, 0.0], [0.0, 0.0, 45.826]], "sites_fractional": [["Si", 0.0052, 0.4971, 0.5988], ["Si", 0.1684, 0.8289, 0.6009], ["Si", 0.0006, 0.0145, 0.5997], ["Si", 0.1725, 0.3349, 0.5963], ["Si", 0.3351, 0.6644, 0.5971], ["Si", 0.3287, 0.1612, 0.5968], ["Si", 0.4981, 0.4911, 0.5975], ["Si", 0.6579, 0.833, 0.6002], ["Si", 0.4951, 0.0008, 0.5972], ["Si", 0.6642, 0.3328, 0.5972], ["Si", 0.8337, 0.6682, 0.5926], ["Si", 0.8305, 0.1725, 0.5998], ["C", 0.1664, 0.664, 0.5848], ["C", 0.3279, 0.9954, 0.5837], ["C", 0.1667, 0.1665, 0.5828], ["C", 0.3375, 0.5003, 0.5833], ["C", 0.4982, 0.8347, 0.5838], ["C", 0.4977, 0.328, 0.5831], ["C", 0.665, 0.6666, 0.5856], ["C", 0.8276, 1.0, 0.5867], ["C", 0.6649, 0.1673, 0.5845], ["C", 0.8365, 0.501, 0.5849], ["C", 0.0016, 0.8385, 0.5879], ["C", 0.0007, 0.3312, 0.5842], ["Si", 0.1669, 0.6664, 0.5436], ["Si", 0.3321, 0.9985, 0.5432], ["Si", 0.1664, 0.1666, 0.5427], ["Si", 0.334, 0.4997, 0.5428], ["Si", 0.4998, 0.8342, 0.5432], ["Si", 0.4987, 0.3314, 0.5427], ["Si", 0.6657, 0.6669, 0.543], ["Si", 0.8316, 0.0007, 0.5444], ["Si", 0.6657, 0.1662, 0.5434], ["Si", 0.834, 0.5, 0.5428], ["Si", 0.0012, 0.8354, 0.5435], ["Si", 0.0001, 0.3328, 0.5433], ["C", 0.1667, 0.5, 0.5294], ["C", 0.3333, 0.8333, 0.5294], ["C", 0.1667, 1.0, 0.5294], ["C", 0.3333, 0.3333, 0.5294], ["C", 0.5, 0.6667, 0.5294], ["C", 0.5, 0.1667, 0.5294], ["C", 0.6667, 0.5, 0.5294], ["C", 0.8333, 0.8333, 0.5294], ["C", 0.6667, 1.0, 0.5294], ["C", 0.8333, 0.3333, 0.5294], ["C", 0.0, 0.6667, 0.5294], ["C", 0.0, 0.1667, 0.5294], ["Si", 0.1667, 0.5, 0.4881], ["Si", 0.3333, 0.8333, 0.4881], ["Si", 0.1667, 1.0, 0.4881], ["Si", 0.3333, 0.3333, 0.4881], ["Si", 0.5, 0.6667, 0.4881], ["Si", 0.5, 0.1667, 0.4881], ["Si", 0.6667, 0.5, 0.4881], ["Si", 0.8333, 0.8333, 0.4881], ["Si", 0.6667, 1.0, 0.4881], ["Si", 0.8333, 0.3333, 0.4881], ["Si", 0.0, 0.6667, 0.4881], ["Si", 0.0, 0.1667, 0.4881], ["C", 0.1667, 0.6667, 0.4744], ["C", 0.3333, 0.0, 0.4744], ["C", 0.1667, 0.1667, 0.4744], ["C", 0.3333, 0.5, 0.4744], ["C", 0.5, 0.8333, 0.4744], ["C", 0.5, 0.3333, 0.4744], ["C", 0.6667, 0.6667, 0.4744], ["C", 0.8333, 0.0, 0.4744], ["C", 0.6667, 0.1667, 0.4744], ["C", 0.8333, 0.5, 0.4744], ["C", 0.0, 0.8333, 0.4744], ["C", 0.0, 0.3333, 0.4744], ["Si", 0.1667, 0.6667, 0.4332], ["Si", 0.3333, 0.0, 0.4332], ["Si", 0.1667, 0.1667, 0.4332], ["Si", 0.3333, 0.5, 0.4332], ["Si", 0.5, 0.8333, 0.4332], ["Si", 0.5, 0.3333, 0.4332], ["Si", 0.6667, 0.6667, 0.4332], ["Si", 0.8333, 0.0, 0.4332], ["Si", 0.6667, 0.1667, 0.4332], ["Si", 0.8333, 0.5, 0.4332], ["Si", 0.0, 0.8333, 0.4332], ["Si", 0.0, 0.3333, 0.4332], ["C", 1.0, 0.5, 0.4196], ["C", 0.1667, 0.8333, 0.4196], ["C", 0.0, 0.0, 0.4196], ["C", 0.1667, 0.3333, 0.4196], ["C", 0.3333, 0.6667, 0.4196], ["C", 0.3333, 0.1667, 0.4196], ["C", 0.5, 0.5, 0.4196], ["C", 0.6667, 0.8333, 0.4196], ["C", 0.5, 1.0, 0.4196], ["C", 0.6667, 0.3333, 0.4196], ["C", 0.8333, 0.6667, 0.4196], ["C", 0.8333, 0.1667, 0.4196], ["Si", 1.0, 0.5, 0.3782], ["Si", 0.1667, 0.8333, 0.3782], ["Si", 0.0, 0.0, 0.3782], ["Si", 0.1667, 0.3333, 0.3782], ["Si", 0.3333, 0.6667, 0.3782], ["Si", 0.3333, 0.1667, 0.3782], ["Si", 0.5, 0.5, 0.3782], ["Si", 0.6667, 0.8333, 0.3782], ["Si", 0.5, 1.0, 0.3782], ["Si", 0.6667, 0.3333, 0.3782], ["Si", 0.8333, 0.6667, 0.3782], ["Si", 0.8333, 0.1667, 0.3782], ["C", 0.1667, 0.6667, 0.3645], ["C", 0.3333, 0.0, 0.3645], ["C", 0.1667, 0.1667, 0.3645], ["C", 0.3333, 0.5, 0.3645], ["C", 0.5, 0.8333, 0.3645], ["C", 0.5, 0.3333, 0.3645], ["C", 0.6667, 0.6667, 0.3645], ["C", 0.8333, 0.0, 0.3645], ["C", 0.6667, 0.1667, 0.3645], ["C", 0.8333, 0.5, 0.3645], ["C", 0.0, 0.8333, 0.3645], ["C", 0.0, 0.3333, 0.3645], ["H", 0.1667, 0.6667, 0.3411], ["H", 0.3333, 0.0, 0.3411], ["H", 0.1667, 0.1667, 0.3411], ["H", 0.3333, 0.5, 0.3411], ["H", 0.5, 0.8333, 0.3411], ["H", 0.5, 0.3333, 0.3411], ["H", 0.6667, 0.6667, 0.3411], ["H", 0.8333, 0.0, 0.3411], ["H", 0.6667, 0.1667, 0.3411], ["H", 0.8333, 0.5, 0.3411], ["H", 0.0, 0.8333, 0.3411], ["H", 0.0, 0.3333, 0.3411], ["Si", 0.0017, 0.5028, 0.0052], ["Si", 0.164, 0.8296, 0.9998], ["Si", 0.0009, 0.0026, 0.9966], ["Si", 0.1728, 0.3362, 0.0033], ["Si", 0.3332, 0.6655, 0.0011], ["Si", 0.3356, 0.1695, 0.0005], ["Si", 0.5014, 0.4989, 0.0024], ["Si", 0.6609, 0.8291, 0.9975], ["Si", 0.4953, 0.9963, 0.9984], ["Si", 0.6639, 0.3326, 0.0008], ["Si", 0.8355, 0.6656, 0.0003], ["Si", 0.8381, 0.1737, 0.9965], ["C", 0.1681, 0.6685, 0.0154], ["C", 0.3308, 0.9988, 0.0125], ["C", 0.1663, 0.1649, 0.0132], ["C", 0.337, 0.5016, 0.0156], ["C", 0.4997, 0.8343, 0.0136], ["C", 0.5002, 0.3323, 0.0158], ["C", 0.6696, 0.6678, 0.0131], ["C", 0.8326, 0.0011, 0.01], ["C", 0.6669, 0.1653, 0.0114], ["C", 0.8318, 0.4982, 0.0147], ["C", 0.0001, 0.8361, 0.0127], ["C", 0.0009, 0.3338, 0.0146], ["Si", 0.1678, 0.668, 0.0558], ["Si", 0.3326, 0.9993, 0.0543], ["Si", 0.1665, 0.1653, 0.0547], ["Si", 0.3346, 0.5006, 0.0558], ["Si", 0.5005, 0.834, 0.0545], ["Si", 0.4999, 0.3329, 0.0558], ["Si", 0.6677, 0.6675, 0.0546], ["Si", 0.833, 0.0003, 0.0532], ["Si", 0.6669, 0.1656, 0.0539], ["Si", 0.8322, 0.4996, 0.0556], ["Si", 1.0, 0.8347, 0.0543], ["Si", 0.9994, 0.3325, 0.0555], ["C", 0.1667, 0.5, 0.0686], ["C", 0.3333, 0.8333, 0.0686], ["C", 0.1667, 1.0, 0.0686], ["C", 0.3333, 0.3333, 0.0686], ["C", 0.5, 0.6667, 0.0686], ["C", 0.5, 0.1667, 0.0686], ["C", 0.6667, 0.5, 0.0686], ["C", 0.8333, 0.8333, 0.0686], ["C", 0.6667, 1.0, 0.0686], ["C", 0.8333, 0.3333, 0.0686], ["C", 0.0, 0.6667, 0.0686], ["C", 0.0, 0.1667, 0.0686], ["Si", 0.1667, 0.5, 0.1099], ["Si", 0.3333, 0.8333, 0.1099], ["Si", 0.1667, 1.0, 0.1099], ["Si", 0.3333, 0.3333, 0.1099], ["Si", 0.5, 0.6667, 0.1099], ["Si", 0.5, 0.1667, 0.1099], ["Si", 0.6667, 0.5, 0.1099], ["Si", 0.8333, 0.8333, 0.1099], ["Si", 0.6667, 1.0, 0.1099], ["Si", 0.8333, 0.3333, 0.1099], ["Si", 0.0, 0.6667, 0.1099], ["Si", 0.0, 0.1667, 0.1099], ["C", 0.1667, 0.6667, 0.1236], ["C", 0.3333, 0.0, 0.1236], ["C", 0.1667, 0.1667, 0.1236], ["C", 0.3333, 0.5, 0.1236], ["C", 0.5, 0.8333, 0.1236], ["C", 0.5, 0.3333, 0.1236], ["C", 0.6667, 0.6667, 0.1236], ["C", 0.8333, 0.0, 0.1236], ["C", 0.6667, 0.1667, 0.1236], ["C", 0.8333, 0.5, 0.1236], ["C", 0.0, 0.8333, 0.1236], ["C", 0.0, 0.3333, 0.1236], ["Si", 0.1667, 0.6667, 0.1648], ["Si", 0.3333, 0.0, 0.1648], ["Si", 0.1667, 0.1667, 0.1648], ["Si", 0.3333, 0.5, 0.1648], ["Si", 0.5, 0.8333, 0.1648], ["Si", 0.5, 0.3333, 0.1648], ["Si", 0.6667, 0.6667, 0.1648], ["Si", 0.8333, 0.0, 0.1648], ["Si", 0.6667, 0.1667, 0.1648], ["Si", 0.8333, 0.5, 0.1648], ["Si", 0.0, 0.8333, 0.1648], ["Si", 0.0, 0.3333, 0.1648], ["C", 1.0, 0.5, 0.1784], ["C", 0.1667, 0.8333, 0.1784], ["C", 0.0, 0.0, 0.1784], ["C", 0.1667, 0.3333, 0.1784], ["C", 0.3333, 0.6667, 0.1784], ["C", 0.3333, 0.1667, 0.1784], ["C", 0.5, 0.5, 0.1784], ["C", 0.6667, 0.8333, 0.1784], ["C", 0.5, 1.0, 0.1784], ["C", 0.6667, 0.3333, 0.1784], ["C", 0.8333, 0.6667, 0.1784], ["C", 0.8333, 0.1667, 0.1784], ["Si", 1.0, 0.5, 0.2198], ["Si", 0.1667, 0.8333, 0.2198], ["Si", 0.0, 0.0, 0.2198], ["Si", 0.1667, 0.3333, 0.2198], ["Si", 0.3333, 0.6667, 0.2198], ["Si", 0.3333, 0.1667, 0.2198], ["Si", 0.5, 0.5, 0.2198], ["Si", 0.6667, 0.8333, 0.2198], ["Si", 0.5, 1.0, 0.2198], ["Si", 0.6667, 0.3333, 0.2198], ["Si", 0.8333, 0.6667, 0.2198], ["Si", 0.8333, 0.1667, 0.2198], ["C", 0.1667, 0.6667, 0.2335], ["C", 0.3333, 0.0, 0.2335], ["C", 0.1667, 0.1667, 0.2335], ["C", 0.3333, 0.5, 0.2335], ["C", 0.5, 0.8333, 0.2335], ["C", 0.5, 0.3333, 0.2335], ["C", 0.6667, 0.6667, 0.2335], ["C", 0.8333, 0.0, 0.2335], ["C", 0.6667, 0.1667, 0.2335], ["C", 0.8333, 0.5, 0.2335], ["C", 0.0, 0.8333, 0.2335], ["C", 0.0, 0.3333, 0.2335], ["H", 0.1667, 0.6667, 0.2569], ["H", 0.3333, 0.0, 0.2569], ["H", 0.1667, 0.1667, 0.2569], ["H", 0.3333, 0.5, 0.2569], ["H", 0.5, 0.8333, 0.2569], ["H", 0.5, 0.3333, 0.2569], ["H", 0.6667, 0.6667, 0.2569], ["H", 0.8333, 0.0, 0.2569], ["H", 0.6667, 0.1667, 0.2569], ["H", 0.8333, 0.5, 0.2569], ["H", 0.0, 0.8333, 0.2569], ["H", 0.0, 0.3333, 0.2569], ["O", 0.1167, 0.4207, 0.8222], ["O", 0.4602, 0.9168, 0.7991], ["Si", 0.2037, 0.197, 0.8766], ["Si", 0.6425, 0.5924, 0.7903], ["O", 0.0116, 0.014, 0.9607], ["O", 0.2374, 0.6027, 0.7772], ["O", 0.2412, 0.0725, 0.8671], ["O", 0.5076, 0.3551, 0.918], ["O", 0.9701, 0.8912, 0.7332], ["Si", 0.0747, 0.2535, 0.8209], ["O", 0.0029, 0.1732, 0.7534], ["O", 0.7395, 0.724, 0.7674], ["O", 0.0925, 0.1968, 0.8523], ["O", 0.8789, 0.5181, 0.7347], ["O", 0.9118, 0.1571, 0.8075], ["Si", 0.4707, 0.4616, 0.8984], ["O", 0.013, 0.5111, 0.9678], ["O", 0.0176, 0.2721, 0.6723], ["Si", 0.3251, 0.988, 0.8755], ["O", 0.4543, 0.8262, 0.9164], ["Si", 0.4831, 0.9782, 0.9278], ["N", 0.4811, 0.6132, 0.6793], ["Si", 0.7026, 0.5772, 0.852], ["O", 0.7236, 0.9736, 0.7653], ["O", 0.6447, 0.1049, 0.9205], ["O", 0.8248, 0.2076, 0.6347], ["Si", 0.9307, 0.3428, 0.6571], ["O", 0.5032, 0.4815, 0.967], ["O", 0.258, 0.9823, 0.7866], ["O", 0.1444, 0.5686, 0.7226], ["O", 0.9725, 0.714, 0.7752], ["O", 0.4494, 0.0191, 0.8521], ["O", 0.6449, 0.9458, 0.8374], ["Si", 0.8845, 0.8807, 0.7018], ["O", 0.6724, 0.3511, 0.6326], ["Si", 0.8742, 0.5383, 0.7699], ["O", 0.1998, 0.811, 0.8725], ["Si", 0.3205, 0.1459, 0.6681], ["Si", 0.0112, 0.4721, 0.9015], ["O", 0.3769, 0.0186, 0.9091], ["Si", 0.5024, 0.3402, 0.9525], ["O", 0.4802, 0.0064, 0.6325], ["Si", 0.6001, 0.5868, 0.6954], ["O", 0.0097, 0.0705, 0.6331], ["O", 0.9512, 0.9557, 0.7872], ["O", 0.8027, 0.977, 0.7055], ["Ga", 0.6706, 0.8587, 0.7329], ["N", 0.9672, 0.8761, 0.6724], ["Ga", 0.9871, 0.7417, 0.8887], ["O", 0.3238, 0.8325, 0.746], ["O", 0.3473, 0.3548, 0.8754], ["O", 0.322, 0.6533, 0.9665], ["Ga", 0.5501, 0.7507, 0.8379], ["O", 0.4823, 0.2734, 0.6751], ["O", 0.6397, 0.8089, 0.9627], ["Si", 0.113, 0.541, 0.8018], ["Ga", 0.4706, 0.7011, 0.9407], ["Si", 0.3794, 0.9467, 0.7724], ["N", 0.9832, 0.6059, 0.9155], ["Si", 0.9201, 0.8252, 0.7654], ["O", 0.1486, 0.6751, 0.8232], ["Si", 0.9924, 0.5471, 0.7081], ["O", 0.3725, 0.694, 0.8528], ["O", 0.6518, 0.4089, 0.8435], ["N", 0.7101, 0.4731, 0.7875], ["O", 0.8749, 0.3068, 0.9009], ["O", 0.6449, 0.3371, 0.9652], ["Si", 0.887, 0.0624, 0.7781], ["Si", 0.9967, 0.0211, 0.9248], ["Si", 0.5566, 0.023, 0.8262], ["O", 0.3174, 0.152, 0.6319], ["O", 0.3458, 0.6579, 0.6319], ["Si", 0.4771, 0.7259, 0.6566], ["O", 0.6494, 0.1922, 0.8153], ["Si", 0.9989, 0.6531, 0.9505], ["O", 0.0538, 0.695, 0.6903], ["O", 0.4425, 0.6784, 0.7385], ["O", 0.1367, 0.1598, 0.9094], ["Si", 0.104, 0.2106, 0.6545], ["O", 0.6918, 0.5319, 0.6756], ["N", 0.2816, 0.9817, 0.6801], ["O", 0.4196, 0.5502, 0.9172], ["O", 0.1708, 0.3491, 0.9681], ["O", 0.254, 0.4085, 0.7437], ["N", 0.6394, 0.6474, 0.8253], ["O", 0.0053, 0.4806, 0.6342], ["O", 0.3588, 0.1952, 0.965], ["Si", 0.4271, 0.5143, 0.7448], ["O", 0.9568, 0.4668, 0.7864], ["Si", 0.1734, 0.2542, 0.7607], ["O", 0.2035, 0.1909, 0.6781], ["Si", 0.2769, 0.6637, 0.7443], ["O", 0.1157, 0.4463, 0.9233], ["O", 0.4783, 0.5224, 0.7781], ["Si", 0.3512, 0.9075, 0.656], ["O", 0.1394, 0.7959, 0.9641], ["O", 0.6181, 0.5758, 0.8814], ["O", 0.6266, 0.8181, 0.6352], ["O", 0.8636, 0.05, 0.9166], ["O", 0.5103, 0.4693, 0.6321], ["Si", 0.3635, 0.1518, 0.7758], ["Si", 0.8132, 0.1677, 0.9236], ["O", 0.7281, 0.7279, 0.7124], ["Si", 0.6195, 0.3278, 0.8121], ["O", 0.4493, 0.2605, 0.8026], ["Si", 0.0988, 0.8398, 0.671], ["O", 0.1865, 0.256, 0.7963], ["O", 0.4265, 0.8309, 0.6735], ["O", 0.8579, 0.6504, 0.9649], ["O", 0.2783, 0.1909, 0.7519], ["O", 0.472, 0.9872, 0.9632], ["O", 0.9787, 0.8761, 0.9107], ["O", 0.8748, 0.6718, 0.8572], ["N", 0.8808, 0.229, 0.9591], ["O", 0.0969, 0.5336, 0.8716], ["Si", 0.2158, 0.6789, 0.8551], ["O", 0.1956, 0.3405, 0.6312], ["Si", 0.0509, 0.3789, 0.9543], ["Si", 0.5869, 0.4049, 0.6538], ["O", 0.8986, 0.4112, 0.6858], ["O", 0.4777, 0.112, 0.7594], ["O", 0.5237, 0.4787, 0.7237], ["N", 0.1797, 0.8198, 0.6379]]}, "definitions": "The barrier for holes is the channel's valence edge less the insulator's, and that for electrons is the insulator's conduction edge less the channel's. By our own rule, the glass's valence edge passes over one filled level for every 20 anions, which in oxides usually puts it 0.2 to 0.7 eV under the highest, and with nitrogen can put it further. Its conduction edge passes over up to as many empty levels that are spread over fewer than ten atoms.", "run_times": ["r²SCAN and HSE06 on the channel's crystal (8 atoms): 8 s on 16 vCPUs (Intel Xeon).", "melt, quench and vibrations of the glass with PET-MAD, 6 runs (117 atoms): 2,548 to 3,934 s each on 4 vCPUs (AMD EPYC).", "r²SCAN relaxation of the glass in the DFT code, 6 runs (117 atoms): 154 to 211 s each on 16 vCPUs (AMD EPYC).", "levels of the glass in the DFT code, once with HSE06 and twice with dielectric-dependent PBE0, 6 runs (117 atoms): 202 to 371 s each on 16 vCPUs (AMD EPYC).", "melt and quench of the insulator on the channel with PET-MAD, 10 runs (291 atoms): 1,149 to 1,743 s each on 16 vCPUs (AMD EPYC, Intel Xeon).", "r²SCAN relaxation of the stack in the DFT code, 10 runs (387 atoms): 165 to 654 s each on 16 vCPUs (AMD EPYC, Intel Xeon)."]}